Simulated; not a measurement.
{"material": "amorphous SiO₂/largely crystalline HfO₂ with an oxide layer of 75% Ga and 25% Nd", "family": "dipole layers between amorphous silica and largely crystalline hafnia", "design": {"dopant": "Ga", "codopant": "Nd", "share": 25}, "added_cations_1e14_per_cm2": {"Ga": 5.44, "Nd": 1.81}, "method": "Learned potentials made this structure. NEP89 quenched the two films, and PET-MAD relaxed them, and then, with every mass set to 25 u, melted the middle of the stack at 5000 K, held it at 3200 K for 4.5 ps, cooled it to 1400 K in 9 ps and then to 100 K, and relaxed it. r²SCAN in our DFT code at 500 eV (PAW, Γ point, dipole correction) then relaxed it for up to 12 steps, towards 0.12 eV/Å. Atoms tagged 0 stayed where the potentials put them, and those tagged 2 moved as one body. The undoped stacks' and crystalline oxides' values were calculated beforehand in our DFT code, with the same PAW files. A threshold shift is the vacuum step of a blank, which is the same stack with a layer of HfO₂, less this stack's. The learned potential is poor for open 4f shells, so it melted La in place of Nd, and only the DFT relaxation tells the two apart. There Nd is trivalent, with its 4f electrons held in the core, so their levels are left out of the gap.", "check_against_measurements": "This method missed its check: for six elements, differences between mean shifts were 0.32 V off, where 0.25 was allowed and predicting no change gives 0.44. That supports a large change's direction, and not its size. The other quantities are unchecked. No measured shift was compared for Ga. No measured shift was compared for Nd.", "limits": "There is no silicon channel, gate metal or fixed charge, and the layer was put at the interface by hand. The potentials have no explicit long-range electrostatics. PET-MAD's energies favour large dipoles more than r²SCAN's do, so it probably exaggerates differences between layers. The slab's free faces can set its gap. The melt's height is fixed by an assumed volume for each oxide, which the added thickness mostly repeats.", "note": "This is one small glass. Its step scatters from glass to glass by 0.6 to 1.2 V, depending on the layer, so only the mean of many is a prediction. A state's shares are as our DFT code divides it among the atoms, and another division would give other shares.", "caution": "Some of these results are doubtful; see the notes after them.", "zero_of_the_shifts": "The blank only adds HfO₂ to HfO₂, which should shift nothing, yet its vacuum step lies 0.26 ± 0.05 V from that of the stack with no layer, for an unknown cause. So the zero of these shifts is unsure by about that much, and those from the blank were mostly more negative than the measured ones. This layer's mean shift is negative from the blank and positive from the stack with no layer, so the calculation doesn't show which way it moves a threshold.", "threshold_shift_of_all_cells_V": {"mean": -0.177, "standard_error": 0.075, "cells": 128, "mean_from_the_stack_with_no_layer": 0.088}, "r2SCAN": {"vacuum_step_hafnia_less_silica_eV": -1.071, "slab_gap_eV": 4.217, "highest_filled_state_shares": {"Si": 0.0, "O": 0.95, "Hf": 0.05, "Ga": 0.01, "Nd": 0.0}, "lowest_empty_state_shares": {"Si": 0.04, "O": 0.57, "Hf": 0.23, "Ga": 0.14, "Nd": 0.03}, "threshold_shift_V": -0.347, "largest_force_left_eV_per_angstrom": 1.546, "dopants": {"Ga": {"effective_coordination_number": 3.87, "oxygen_bond_angstrom": 1.842, "share_of_its_oxygens_on_Si": 0.59, "share_of_its_oxygens_on_Hf": 0.36}, "Nd": {"effective_coordination_number": 5.26, "oxygen_bond_angstrom": 2.389, "share_of_its_oxygens_on_Si": 0.6, "share_of_its_oxygens_on_Hf": 0.3}}, "Si_O_Si_bridges": 40, "oxygens_on_one_Si": 16, "O_O_bonds": 0}, "structure_from_the_learned_potentials": {"cell_angstrom": [10.5, 10.5, 29.0], "elements": "Si O O Si Si Si Si O O Si Si O Si O O O O O O Si O O Si O O O O Si O Si O Si O O O O O O Si O O O Si O Si O Si Si O Si O Si Si O O Si O O O O O O O Si O Si O O O O O O O O O Hf Hf Hf O O O Hf O Hf O Hf O Hf Hf Hf O O O Hf O O Hf Hf O O Hf Hf O O O Hf O O Hf O O Hf O O O O O Hf Hf O O Hf O O Hf O O Hf Hf O O O O O O O O O O O Hf O O O O O Ga Ga Nd Ga O O O O O O O Ga Nd O Ga Ga O O", "tags": "00011000001101010111011001100101111101110100111110001101111001001010101012121222221222212211211211212121112211121121212211221222211121121121112211111111111111111111", "positions_angstrom": [[0.76, 0.581, 6.024], [4.452, 4.374, 8.19], [8.65, 3.185, 6.913], [3.274, 3.654, 12.118], [9.627, 4.662, 10.694], [4.683, 7.5, 6.723], [5.706, 1.906, 6.116], [0.191, 9.733, 6.731], [2.17, 0.05, 5.371], [8.631, 1.666, 6.324], [7.032, 6.121, 10.691], [6.396, 4.781, 10.035], [9.533, 9.768, 7.873], [9.266, 3.489, 11.708], [4.379, 6.017, 6.111], [2.148, 2.702, 11.426], [1.183, 1.844, 6.949], [9.196, 0.777, 11.079], [0.614, 5.219, 11.001], [8.091, 0.471, 12.224], [5.341, 3.475, 5.852], [5.81, 0.1, 9.682], [7.337, 3.061, 15.751], [3.704, 10.429, 7.626], [3.813, 7.754, 8.079], [4.768, 8.612, 10.649], [0.932, 7.303, 12.432], [9.352, 4.511, 7.517], [2.787, 3.875, 6.213], [1.072, 5.665, 12.494], [4.206, 8.718, 5.733], [1.422, 1.702, 14.988], [10.164, 9.635, 9.333], [6.704, 4.531, 16.227], [4.254, 3.084, 13.243], [4.896, 0.29, 12.356], [7.197, 1.58, 5.574], [7.136, 9.648, 11.67], [4.8, 4.774, 9.7], [8.611, 5.935, 11.071], [8.646, 0.603, 7.566], [4.2, 3.809, 10.796], [1.56, 3.396, 7.16], [2.054, 3.38, 8.706], [3.784, 7.706, 9.715], [2.552, 5.02, 12.685], [1.809, 8.51, 11.746], [2.251, 2.232, 9.867], [2.302, 8.089, 10.252], [7.62, 7.162, 7.872], [9.89, 1.242, 5.331], [4.726, 0.668, 8.657], [5.614, 9.901, 11.132], [0.989, 1.233, 9.786], [8.622, 8.436, 7.869], [0.051, 0.163, 10.5], [7.068, 7.123, 9.408], [3.633, 1.424, 9.608], [6.29, 2.109, 15.003], [9.582, 4.357, 9.113], [0.354, 4.46, 6.882], [0.742, 9.736, 11.654], [4.675, 0.869, 5.397], [4.265, 4.461, 6.566], [8.566, 3.668, 14.848], [3.661, 10.243, 6.001], [4.164, 6.2, 10.077], [8.454, 5.859, 7.288], [2.977, 8.765, 12.767], [5.608, 1.663, 7.733], [8.784, 10.261, 13.474], [6.298, 7.531, 6.985], [2.146, 2.613, 18.938], [6.689, 1.416, 23.667], [1.763, 8.573, 16.448], [5.251, 1.415, 22.141], [8.959, 3.162, 19.495], [0.006, 4.911, 22.137], [6.363, 10.164, 21.854], [9.134, 4.909, 23.605], [3.837, 6.671, 21.662], [0.001, 1.415, 22.138], [0.622, 2.497, 13.868], [5.248, 8.416, 22.147], [3.835, 10.168, 21.659], [7.836, 10.164, 23.239], [9.095, 3.155, 21.654], [3.54, 6.469, 19.547], [7.839, 6.663, 23.239], [7.84, 3.16, 23.237], [10.24, 1.321, 19.794], [9.76, 8.068, 15.102], [3.878, 8.42, 23.619], [3.756, 8.125, 16.2], [3.705, 4.68, 18.05], [9.089, 6.665, 21.655], [3.654, 10.014, 19.522], [8.815, 10.174, 19.497], [1.437, 8.416, 23.666], [10.254, 4.929, 19.965], [2.586, 6.665, 23.244], [1.376, 4.548, 18.599], [6.372, 3.163, 21.846], [10.295, 3.309, 17.981], [7.739, 1.535, 19.738], [3.941, 3.229, 19.549], [1.123, 3.163, 21.846], [6.695, 4.911, 23.667], [0.828, 1.421, 17.844], [4.479, 9.464, 17.748], [2.529, 8.272, 19.816], [2.588, 3.163, 23.24], [5.543, 2.992, 18.256], [2.463, 4.863, 20.222], [1.115, 6.665, 21.853], [5.049, 8.397, 20.038], [1.113, 10.166, 21.853], [8.752, 6.599, 19.479], [2.584, 10.166, 23.243], [9.13, 8.415, 23.61], [7.414, 6.972, 14.447], [6.206, 8.434, 18.406], [3.879, 1.416, 23.615], [3.844, 3.162, 21.658], [5.849, 5.051, 17.962], [6.364, 6.666, 21.856], [1.442, 4.912, 23.666], [0.0, 8.416, 22.139], [5.255, 4.912, 22.142], [1.957, 10.391, 18.55], [9.938, 6.884, 17.932], [2.594, 0.896, 14.281], [9.086, 10.166, 21.652], [5.146, 5.064, 20.026], [4.675, 1.272, 19.924], [6.69, 8.414, 23.669], [10.027, 9.849, 17.801], [7.262, 6.768, 17.826], [1.437, 1.418, 23.668], [7.736, 4.74, 19.145], [1.01, 8.319, 18.48], [0.386, 0.651, 15.806], [3.883, 4.914, 23.611], [9.129, 1.41, 23.612], [4.361, 6.717, 14.862], [7.107, 10.227, 18.106], [5.76, 6.7, 13.803], [9.749, 3.536, 13.458], [8.912, 8.066, 12.979], [0.087, 9.381, 15.949], [10.23, 8.464, 20.042], [7.176, 1.771, 12.346], [10.452, 5.309, 13.623], [1.919, 6.472, 18.194], [4.759, 6.949, 17.763], [7.886, 2.334, 17.109], [6.295, 6.654, 12.029], [6.62, 1.518, 18.239], [8.826, 6.019, 15.957], [7.749, 8.384, 19.766], [3.677, 10.145, 13.67], [5.67, 1.985, 13.297], [4.567, 9.419, 15.054], [1.808, 2.489, 16.36]]}, "structure_after_r2SCAN": {"cell_angstrom": [10.5, 10.5, 29.0], "elements": "Si O O Si Si Si Si O O Si Si O Si O O O O O O Si O O Si O O O O Si O Si O Si O O O O O O Si O O O Si O Si O Si Si O Si O Si Si O O Si O O O O O O O Si O Si O O O O O O O O O Hf Hf Hf O O O Hf O Hf O Hf O Hf Hf Hf O O O Hf O O Hf Hf O O Hf Hf O O O Hf O O Hf O O Hf O O O O O Hf Hf O O Hf O O Hf O O Hf Hf O O O O O O O O O O O Hf O O O O O Ga Ga Nd Ga O O O O O O O Ga Nd O Ga Ga O O", "tags": "00011000001101010111011001100101111101110100111110001101111001001010101012121222221222212211211211212121112211121121212211221222211121121121112211111111111111111111", "positions_angstrom": [[0.76, 0.581, 6.024], [4.452, 4.374, 8.19], [8.65, 3.185, 6.913], [3.473, 3.59, 12.067], [9.777, 4.545, 10.691], [4.683, 7.5, 6.723], [5.706, 1.906, 6.116], [0.191, 9.733, 6.731], [2.17, 0.05, 5.371], [8.631, 1.666, 6.324], [7.178, 6.069, 10.685], [6.498, 4.789, 9.964], [9.533, 9.768, 7.873], [9.608, 3.284, 11.628], [4.379, 6.017, 6.111], [2.233, 2.784, 11.374], [1.183, 1.844, 6.949], [9.303, 0.726, 11.065], [0.767, 5.118, 10.934], [8.107, 0.333, 12.059], [5.341, 3.475, 5.852], [5.805, -0.01, 9.604], [7.89, 2.265, 15.318], [3.704, 10.429, 7.626], [3.813, 7.754, 8.079], [4.841, 8.45, 10.593], [0.922, 7.116, 12.41], [9.352, 4.511, 7.517], [2.787, 3.875, 6.213], [1.29, 5.502, 12.417], [4.206, 8.718, 5.733], [2.14, 1.209, 14.929], [10.226, 9.599, 9.296], [7.377, 3.719, 15.948], [4.306, 2.811, 13.18], [5.091, -0.107, 12.351], [7.197, 1.58, 5.574], [7.324, 9.452, 11.409], [4.9, 4.724, 9.681], [8.718, 5.761, 11.157], [8.646, 0.603, 7.566], [4.444, 3.691, 10.785], [1.56, 3.396, 7.16], [2.054, 3.38, 8.706], [3.794, 7.6, 9.703], [2.843, 5.035, 12.548], [1.791, 8.36, 11.77], [2.286, 2.227, 9.85], [2.333, 7.99, 10.284], [7.62, 7.162, 7.872], [9.89, 1.242, 5.331], [4.726, 0.668, 8.657], [5.767, 9.691, 11.002], [1.1, 1.147, 9.84], [8.622, 8.436, 7.869], [0.128, 0.068, 10.494], [7.208, 7.104, 9.436], [3.68, 1.439, 9.624], [6.636, 1.531, 14.664], [9.582, 4.357, 9.113], [0.354, 4.46, 6.882], [0.726, 9.579, 11.65], [4.675, 0.869, 5.397], [4.265, 4.461, 6.566], [9.129, 2.93, 14.474], [3.661, 10.243, 6.001], [4.153, 6.092, 10.067], [8.454, 5.859, 7.288], [2.896, 8.601, 12.853], [5.608, 1.663, 7.733], [8.707, 10.157, 13.376], [6.298, 7.531, 6.985], [2.798, 1.553, 18.651], [7.289, 0.425, 23.332], [2.239, 7.731, 16.081], [5.851, 0.424, 21.806], [9.55, 2.289, 19.251], [0.607, 3.919, 21.802], [6.964, 9.172, 21.519], [9.734, 3.918, 23.27], [4.438, 5.679, 21.327], [0.601, 0.423, 21.803], [1.326, 1.873, 13.716], [5.849, 7.425, 21.812], [4.436, 9.177, 21.324], [8.437, 9.172, 22.904], [9.696, 2.163, 21.319], [4.083, 5.441, 19.219], [8.439, 5.671, 22.904], [8.44, 2.168, 22.902], [10.872, 0.322, 19.56], [9.994, 7.628, 14.952], [4.478, 7.429, 23.284], [4.163, 7.02, 16.069], [4.314, 3.617, 17.641], [9.69, 5.673, 21.32], [4.276, 9.018, 19.191], [9.371, 9.22, 19.182], [2.037, 7.424, 23.331], [10.804, 4.022, 19.624], [3.187, 5.673, 22.909], [2.11, 3.498, 17.91], [6.972, 2.172, 21.511], [10.853, 2.278, 17.753], [8.382, 0.6, 19.292], [4.568, 2.221, 19.217], [1.723, 2.171, 21.511], [7.295, 3.92, 23.332], [1.4, 0.459, 17.741], [5.052, 8.463, 17.354], [3.12, 7.25, 19.438], [3.188, 2.171, 22.905], [6.196, 2.012, 17.938], [2.999, 3.848, 19.708], [1.716, 5.673, 21.518], [5.669, 7.476, 19.706], [1.714, 9.174, 21.518], [9.399, 5.616, 19.123], [3.184, 9.174, 22.908], [9.73, 7.423, 23.275], [7.715, 6.489, 14.328], [6.815, 7.468, 18.072], [4.48, 0.424, 23.28], [4.445, 2.17, 21.323], [6.474, 4.08, 17.658], [6.964, 5.674, 21.521], [2.043, 3.921, 23.331], [0.601, 7.424, 21.804], [5.856, 3.921, 21.808], [2.56, 9.375, 18.265], [10.516, 5.961, 17.512], [3.534, 0.46, 14.576], [9.686, 9.174, 21.317], [5.699, 4.058, 19.698], [5.246, 0.281, 19.61], [7.29, 7.422, 23.334], [10.64, 9.035, 17.513], [7.866, 5.811, 17.522], [2.037, 0.427, 23.333], [8.288, 3.784, 18.856], [1.574, 7.336, 18.11], [1.19, 0.01, 15.643], [4.483, 3.922, 23.276], [9.73, 0.418, 23.277], [4.769, 5.735, 14.803], [7.698, 9.257, 17.747], [5.934, 6.631, 13.769], [10.452, 2.954, 13.222], [8.989, 7.955, 13.005], [0.694, 8.74, 15.632], [10.831, 7.448, 19.688], [7.096, 1.566, 12.003], [10.915, 4.812, 13.593], [2.614, 5.552, 17.624], [5.349, 5.94, 17.532], [8.465, 1.328, 16.51], [6.446, 6.701, 11.976], [7.33, 0.586, 17.73], [9.221, 5.356, 15.544], [8.358, 7.433, 19.42], [4.162, 9.521, 13.721], [5.677, 1.652, 13.152], [5.106, 8.141, 14.523], [2.345, 2.078, 16.272]]}, "notes_on_the_results": {"known_limit": "Where our DFT code holds a lanthanide's 4f shell in the core, it uses pslibrary's PAW files with an added f projector. That projector was set by agreement with VASP, so a repeat in VASP isn't wholly independent. "}, "run_times": ["melt and quench of 2 cells with the learned potential PET-MAD, 64 runs (164 atoms): 2,640 to 5,559 s each on 4 vCPUs (AMD EPYC, Intel Xeon).", "r²SCAN relaxation in our DFT code, 128 runs (164 atoms): 117 to 1,167 s each on 16 vCPUs (AMD EPYC, Intel Xeon).", "HSE06 single point in our DFT code, 4 runs (164 atoms): 481 to 775 s each on 16 vCPUs (AMD EPYC, Intel Xeon)."]}